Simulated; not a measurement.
{"formula": "PdPb2", "space_group": "I4/mcm", "property": "sound speeds, the Debye temperature, and rough estimates of the thermal conductivity", "method": {"name": "Christoffel's equation for sound, starting from the crystal as relaxed in optB88-vdW", "program": "VASP 6.6.1", "run_in": "optB88-vdW", "by_quantity": ["Debye temperature, longitudinal speed of sound, transverse speed of sound: optB88-vdW, from the elastic constants"], "in_general": "The elastic constants, from strained cells in the ground state's own method, give the speeds and the Debye temperature. Cahill's model gives the conductivity of a glass, and Slack's formula a rough one for the crystal, with no scattering calculated and the anharmonicity guessed from Poisson's ratio. In our test on 51 measured crystals, with r²SCAN's elastic constants, Slack's was typically off by a factor of 2.6, either way. The ground state's own program gives the stresses. Our own scripts fit the elastic constants to them, and apply the published formulas."}, "values": {"longitudinal_sound_speed_of_a_polycrystal_in_km/s": 2.75, "shear_sound_speed_of_a_polycrystal_in_km/s": 1.17, "Debye_mean_of_the_sound_speeds_in_km/s": 1.31, "highest_sound_speed_in_any_direction_in_km/s": 2.9, "lowest_sound_speed_in_any_direction_in_km/s": 0.94, "acoustic_impedance_of_a_polycrystal_in_MRayl": 32.6, "Debye_temperature_from_the_elastic_constants_in_K": 135, "least_lattice_thermal_conductivity_at_300_K_by_Cahill's_model_in_W/(m_K)": 0.33, "lattice_thermal_conductivity_at_300_K_by_Slack's_formula_in_W/(m_K)": null}, "structure": {"cell": {"a": 7.006, "c": 5.938}, "sites": [["Pd", "4a", 0, 0, 0.25], ["Pb", "8h", 0.1627, 0.6627, 0]], "relaxed_in": "optB88-vdW", "starting_structure": "a measured one from the Crystallography Open Database"}, "notes_on_the_results": {"notes": ["Sound, from the elastic constants by VASP's optB88-vdW: in a polycrystal 2.75 km/s lengthwise and 1.17 in shear, from a bulk modulus of 68.2 GPa, a shear modulus of 16.2 GPa and a density of 11.87 g/cm³. Its acoustic impedance is 32.6 MRayl.", "The three waves' speeds in km/s are 2.90, 1.29 and 0.94 along a; 2.84, 0.94 and 0.94 along c. Over all directions they range from 0.94 to 2.90.", "Debye temperature: 135 K, from a mean speed of 1.31 km/s, which is over the single crystal's directions and weights the slowest waves most.", "Cahill's model gives 0.33 W/(m K) at 300 K for the conductivity that its lattice would have as a glass, which is roughly the least that it could have.", "In optB88-vdW it is a metal, whose electrons carry and scatter heat, so Slack's estimate is left out."]}, "run_times": {"this_calculation": ["The learned potential PET-OMat, finite-difference Hessian to precondition DFT's relaxation, 4 runs (6 atoms): 10 to 11 s each on 4 vCPUs (AMD EPYC), summing to 43 s.", "VASP, optB88-vdW relaxation in a fixed cell for the elastic constants, 4 runs (6 atoms, 12×12×12 k-mesh): from 9.6 min (3 steps) to 41 min (4 steps) on 16 vCPUs, summing to 92 min.", "Together these used 25 vCPU-hours."]}}